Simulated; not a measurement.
{"film": "amorphous In–Ga–Zn oxide (In:Ga:Zn = 5:1:6)", "defect": "one H in an oxygen vacancy", "method": "Plane-wave PAW DFT in VASP 6.6.1, with the potentials In_d, Ga_d_GW, Zn, O and H, at 450 eV, in a periodic amorphous cell of about 72 metal atoms, made self-consistent at the one k-point (¼, ¼, ¼). Each run begins with a rough one in PBEsol, which in a charged cell gives a BRMIX warning, as it starts from neutral atoms. Every run is a single point at a structure that r²SCAN relaxed in our DFT code, in a cell that a learned potential had quenched. A defect's structure is a minimum from a search about one site. It needn't be the lowest there, nor its charge the stable one. The cell has one defect for about 100 O, and a uniform background cancels any charge. Its O are matched to the perfect film's by the least movement, which also names any vacant site, and a distance from the defect is from the nearest of that site and its H. r²SCAN and LAK are meta-GGAs, and HSE06 is a screened hybrid. A shift is a core electron's binding energy, as XPS sees it, less its element's mean in the perfect cell. An initial-state shift has no hole, and is that of the depth of r²SCAN's 1s level, for the metals too. A shift with the hole comes from the cost in total energy of taking an electron from one atom's O 1s, In 3d, Ga 2p or Zn 2p shell and out of the cell, while the valence electrons relax, without spin, and the atoms and the other core electrons are held. That cost less the 1s level's depth is set against its mean over eight O, or two atoms of that metal, drawn at random from the perfect cell, and the difference is added to the initial-state shift. A defect's cell is aligned with the perfect one on the levels of the half of the atoms that lie furthest from the defect. The atoms described are any hydroxyl's O, the nearest metal to any H on metal and, where electrons are trapped, the nearby metal or pair of metals whose spheres gain most s electrons in r²SCAN. Beside an H, those must also match the metals that hold the electrons in our DFT code. If that leaves no O or no metal, the most changed one is added, which is that within 4 Å whose 1s level the defect moves most, up or down. In, Ga and Zn count as bonded to O within 2.65, 2.35 and 2.5 Å, and to H within 2.45, 2.2 and 2.25, and H to O within 1.3.", "film's_making": "The film is modelled by 7 cubic, periodic and stoichiometric cells of 162 atoms, with no surface and no hydrogen of their own. A learned potential cooled each from a melt, at 10 K/ps from 1,900 to 700 K, at no pressure. 1 more of this film's cells was dropped for beginning to crystallise. r²SCAN relaxed the cells to zero pressure, though a cube keeps a shear stress of about 1 GPa, and aged them: it put a vacancy (neutral, and +2) or a proton at each O, or a hydride beside each metal atom, relaxed, undid that and relaxed again, and kept any form that was over 0.04 eV lower with no O–O or metal–metal bond. A wider search can still find lower ones. A sputtered or ALD film isn't made so, and its structure may differ.", "known_errors": "An initial-state shift can have the wrong sign beside a defect: in our first 450 or so defects, r²SCAN's hole added 0.4 to 1.0 eV at a hydroxyl, and took 0.3 to 1.0 eV from a metal with trapped electrons, 0.2 ± 0.1 from a hydride's metal and 0.1 ± 0.2 from an O beside a vacancy. Beside a charged defect that was alone, with no free carriers, the shifts would be roughly 0.2 eV higher for each positive charge and lower for each negative one, which can be 100% of them, and that isn't added. The few drawn atoms leave the zero of the shifts with a hole unsure by about 0.04 eV, or 8% of a shift of 0.5 eV. In five defects' cells, a cutoff of 600 eV or four k-points moved r²SCAN's shifts by at most 0.01 eV, or 2% of their mean size. Between gases, such shifts were within about 5% of those of PySCF with all electrons, though each metal had only two or three gases. No larger cell was tried, and no second code has repeated a film.", "lab_check": "Against hydroxyls' measured O 1s shifts in eight crystalline hydroxides and oxyhydroxides, r²SCAN's were 14% (0.16 eV) off on average, mostly too small, which passes our bar of 25%. LAK's and HSE06's were 12% off. In amorphous InGaZnO₄, ZnGa₂O₄ and ZnAl₂O₄, seven separations of O 1s from a metal's line, less the same in that metal's own oxide, were 92% (0.23 eV) off in r²SCAN, which misses that bar, though the sources themselves scatter by 0.1 to 0.3 eV. The shifts of metal–metal bonds in GaSe and InSe had the right sign and were 33% too small, but are too few for a test. No shift at a vacancy or a hydride was checked.", "series": "XPS shifts: single H atoms in oxygen vacancies in amorphous In–Ga–Zn oxide (In:Ga:Zn = 5:1:6)", "cell": {"name": "cell 5, site 148", "atoms_with_no_defect": "In30 Ga6 Zn36 O90", "side_Å": 12.78, "film's_density_g/cm³": 6.14}, "charge": "+1", "hydrogen_is": "H on metal", "metals_about_the_vacant_site_in_the_perfect_film": "In2Zn2", "atoms_within_4_Å_of_the_defect_or_described_below,_by_their_numbers_in_this_cell,_xyz_in_Å": "the vacant site: 0.18 -0.05 0.50; H 161: 0.00 0.00 0.00; In 19: -1.53 -0.58 -0.57; O 147: 1.75 0.23 1.61; Zn 68: 0.63 1.84 1.14; In 26: 1.98 -0.95 -0.02; O 140: 0.73 2.26 -1.32; O 132: 0.99 -2.74 0.15; O 151: 1.91 -0.47 -2.08; O 148: -1.36 -0.34 3.09; O 91: -1.06 2.76 0.94; O 128: -3.08 0.34 0.50; O 107: -1.78 -0.42 -2.58; Ga 30: 1.46 1.24 -2.68; O 111: -2.34 -2.44 -0.47; O 114: 2.31 2.83 1.20; O 152: 0.27 2.23 3.36; Ga 31: 3.27 1.20 2.06; In 4: -1.16 3.37 -1.11; Zn 40: -2.84 2.08 1.51; Ga 34: 0.99 -3.56 1.79; Zn 38: 0.03 -1.35 4.13; Ga 35: -1.23 1.27 3.88", "about_this_form": ["The film doesn't go back once this defect is undone, so its changes include a lasting rearrangement."], "atoms": [{"line": "O 1s of atom 114", "is": "the most changed O within 4 Å", "neighbours_(and_how_many_O_each_metal_has)": "Zn at 1.91 Å (5 O), Zn at 1.93 Å (5 O), Zn at 1.95 Å (5 O), Ga at 2.08 Å (5 O)", "from_the_defect_Å": 3.65, "in_the_perfect_film": "Zn at 1.90 Å (4 O), Zn at 2.00 Å (5 O), Ga at 2.00 Å (5 O), Zn at 2.04 Å (5 O)", "moved_from_there_Å": 0.22, "initial-state_shift_in_r²SCAN_eV": -0.58, "of_which_the_change_from_the_perfect_film_eV": -0.33, "shift_with_the_hole_eV": {"r²SCAN": -0.36, "LAK": -0.4, "HSE06": -0.42}}, {"line": "In 3d of atom 19", "is": "the nearest metal to an H on metal", "neighbours": "O at 2.03, 2.03 and 2.10 Å; H at 1.73 Å; nearest metal Zn at 3.25 Å", "from_the_defect_Å": 1.73, "in_the_perfect_film": "O at 2.03, 2.03, 2.05 and 2.10 Å; nearest metal Zn at 3.31 Å", "moved_from_there_Å": 0.04, "initial-state_shift_in_r²SCAN_eV": 0.12, "of_which_the_change_from_the_perfect_film_eV": 0.21, "shift_with_the_hole_eV": {"r²SCAN": -0.01, "LAK": -0.06, "HSE06": 0.01}}], "other_atoms_within_4_Å": {"columns": "the atom (and its neighbours), its distance from the defect in Å, its initial-state shift in r²SCAN, and the change in that from the perfect film, in eV", "rows": ["O 147 (InGaZn, was InGaZn2) 1.94 0.18 -0.01", "Zn 68 (5 O, was 4 O) 2.05 0.07 0.15", "In 26 (4 O and 1 H, was 5 O) 2.09 0.46 0.26", "O 140 (InGaZn2) 2.71 0.24 -0.25", "O 132 (In2Ga) 2.84 0.48 0.19", "O 151 (InGa2) 2.87 0.94 0.06", "O 148 (InGaZn) 3.03 0.24 -0.03", "O 91 (In2Zn2) 3.10 0.10 0.07", "O 128 (In3Zn) 3.14 0.31 -0.05", "O 107 (In3) 3.16 -0.66 -0.14", "Ga 30 (4 O) 3.29 0.21 -0.18", "O 111 (InZn2) 3.41 -0.30 0.13", "O 152 (InGaZn2, was InGaZn) 3.66 0.12 0.25", "Ga 31 (5 O) 3.68 -0.39 -0.05", "In 4 (5 O) 3.73 0.10 -0.13", "Zn 40 (4 O) 3.82 0.14 0.01", "Ga 34 (4 O) 3.83 0.18 0.21", "Zn 38 (4 O, was 5 O) 3.87 0.09 0.06", "Ga 35 (4 O) 3.90 -0.10 0.08"]}, "initial-state_shifts_in_r²SCAN_of_the_cell's_89_O": {"mean_change_from_the_perfect_film_of_the_11_within_4_Å_eV": -0.01, "greatest_eV": {"here": 1.04, "at_the_same_sites_in_the_perfect_film": 0.98}, "number_over_+0.8_eV": {"here": 3, "at_the_same_sites_in_the_perfect_film": 3}}, "rough_addition_to_the_shifts_beside_the_defect_if_it_were_alone,_with_no_background_or_free_carriers,_as_a_point_charge_in_the_film's_calculated_static_permittivity_eV": 0.19, "mean_seconds_for_one_hole_on_16_vCPUs,_with_the_last_two_starting_from_r²SCAN's_orbitals": {"the start in PBEsol": 266, "r²SCAN": 362, "LAK": 460, "HSE06": 2376}, "run_times": ["r²SCAN ground state, with core levels and field gradients, in VASP, 2 runs (162 atoms): 504 to 618 s each on 16 vCPUs (Intel Xeon).", "single points with a core hole in r²SCAN, then LAK, then HSE06, in VASP, 2 runs (162 atoms): 3,364 to 3,567 s each on 16 vCPUs (AMD EPYC, Intel Xeon).", "LAK ground state, with core levels and field gradients, in VASP (162 atoms): 612 s on 16 vCPUs (Intel Xeon).", "HSE06 ground state, with core levels and field gradients, in VASP (162 atoms): 2,265 s on 16 vCPUs (Intel Xeon)."]}